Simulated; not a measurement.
{"formula": "CaZnGaAl2", "space_group": "I4mm", "property": "Bader charges", "method": {"name": "r²SCAN, with Bader's analysis of the density", "program": "our DFT code", "known_error": "In our tests on over 100 crystals, our DFT code's and VASP's mean charges of an element differed by 0.01 e in the median, and by about 0.3 e at most, in perchlorates, where our DFT code's match a calculation with all the electrons."}, "notes": ["A Bader charge is not an oxidation state: in a salt it's usually smaller, and in an alloy it also counts how the atoms share the space.", "Our own script averages the atoms' charges, and gives any maximum of the density on a bond between two like atoms of a non-metal or metalloid to those atoms.", "Electrons between the atoms, as in an electride, count as an atom's unless the density has a maximum there."], "values": {"mean_charges_e": {"Ca": 1.38, "Zn": -1.45, "Ga": -1.81, "Al": 0.94}, "mean_basin_volumes_Å3": {"Ca": 14.3, "Zn": 25.1, "Ga": 29.0, "Al": 13.7}}, "structure": {"cell": {"a": 4.128, "c": 11.249}, "sites": [["Ca", "2a", 0, 0, 0], ["Zn", "2a", 0, 0, 0.3884], ["Ga", "2a", 0, 0, 0.6073], ["Al", "4b", 0, 0.5, 0.2511]], "relaxed_in": "r²SCAN", "starting_structure": "a calculated one from the Open Quantum Materials Database"}, "ground_state": {"method": "r²SCAN", "program": "our DFT code", "energy_above_hull_meV_per_atom": 0, "magnetic_order": "none"}, "run_times": {"this_property": ["Our DFT code, r²SCAN single point with Bader charges (5 atoms, 864 k-points): 18 s on 4 vCPUs (AMD EPYC)."]}}